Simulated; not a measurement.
{"material": "amorphous SiO₂/largely crystalline HfO₂ with an oxide layer of 75% Ac and 25% Pb", "family": "dipole layers between amorphous silica and largely crystalline hafnia", "design": {"dopant": "Pb", "codopant": "Ac", "share": 75}, "added_cations_1e14_per_cm2": {"Ac": 5.44, "Pb": 1.81}, "method": "Learned potentials made this structure. NEP89 quenched the two films, and PET-MAD relaxed them, and then, with every mass set to 25 u, melted the middle of the stack at 5000 K, held it at 3200 K for 4.5 ps, cooled it to 1400 K in 9 ps and then to 100 K, and relaxed it. r²SCAN at 500 eV (PAW, Γ point, dipole correction) then relaxed it for up to 12 steps, towards 0.12 eV/Å. Atoms tagged 0 stayed where the potentials put them, and those tagged 2 moved as one body. The undoped stacks' and crystalline oxides' values were calculated beforehand in the DFT code, with the same PAW files. A threshold shift is the vacuum step of a blank, which is the same stack with a layer of HfO₂, less this stack's.", "check_against_measurements": "This method missed its check: for six elements, differences between mean shifts were 0.32 V off, where 0.25 was allowed and predicting no change gives 0.44. That supports a large change's direction, and not its size. The other quantities are unchecked. No measured shift was compared for Ac. No measured shift was compared for Pb.", "limits": "There is no silicon channel, gate metal or fixed charge, and the layer was put at the interface by hand. The potentials have no explicit long-range electrostatics. PET-MAD's energies favour large dipoles more than r²SCAN's do, so it probably exaggerates differences between layers. The slab's free faces can set its gap. The melt's height is fixed by an assumed volume for each oxide, which the added thickness mostly repeats.", "note": "This is one small glass. Its step scatters from glass to glass by 0.6 to 1.2 V, depending on the layer, so only the mean of many is a prediction. A state's shares are as the DFT code divides it among the atoms, and another division would give other shares.", "zero_of_the_shifts": "The blank only adds HfO₂ to HfO₂, which should shift nothing, yet its vacuum step lies 0.26 ± 0.05 V from that of the stack with no layer, for an unknown cause. So the zero of these shifts is unsure by about that much, and those from the blank were mostly more negative than the measured ones.", "threshold_shift_of_all_cells_V": {"mean": -0.815, "standard_error": 0.072, "cells": 127, "mean_from_the_stack_with_no_layer": -0.549}, "r2SCAN": {"vacuum_step_hafnia_less_silica_eV": -2.277, "slab_gap_eV": 3.085, "highest_filled_state_shares": {"O": 0.73, "Si": 0.01, "Hf": 0.01, "Ac": 0.01, "Pb": 0.23}, "lowest_empty_state_shares": {"O": 0.43, "Si": 0.0, "Hf": 0.57, "Ac": 0.0, "Pb": 0.0}, "threshold_shift_V": 0.448, "largest_force_left_eV_per_angstrom": 0.101, "dopants": {"Ac": {"effective_coordination_number": 5.51, "oxygen_bond_angstrom": 2.527, "share_of_its_oxygens_on_Si": 0.48, "share_of_its_oxygens_on_Hf": 0.52}, "Pb": {"effective_coordination_number": 3.48, "oxygen_bond_angstrom": 2.343, "share_of_its_oxygens_on_Si": 0.25, "share_of_its_oxygens_on_Hf": 0.5}}, "Si_O_Si_bridges": 40, "oxygens_on_one_Si": 16, "O_O_bonds": 0}, "structure_from_the_learned_potentials": {"cell_angstrom": [10.5, 10.5, 30.0], "elements": "O O Si O O Si O O O O Si Si O Si O O Si Si Si O Si O O O Si Si O O O O Si Si O O O O Si O O O O O Si O Si Si O Si O O O O Si O O O O O O O O Si O Si Si Si O O Si O O O O O Hf O O O O O O Hf Hf Hf Hf O Hf Hf O O O O O O O Hf O Hf O O O O O O Hf O Hf Hf O O Hf O Hf O O O O O Hf Hf Hf O O Hf O O O Hf O O O Hf Hf O O Hf O O O O Hf Hf O O O Ac O Pb Pb O Ac O O O Ac O O Ac Ac O Ac O O", "tags": "1001110011011110011100101001010001101000000101000011000101100111111101012112212121111221111122222121122112221122212211111111222211122122121122221111111111111111111", "positions_angstrom": [[2.123, 6.947, 10.201], [4.109, 6.675, 7.543], [1.584, 4.051, 8.066], [5.336, 9.422, 12.031], [7.719, 5.59, 10.797], [1.501, 5.533, 10.723], [2.352, 7.379, 5.79], [8.678, 5.124, 7.683], [4.883, 1.11, 10.324], [9.001, 3.565, 9.812], [1.629, 8.667, 6.51], [9.067, 4.703, 10.962], [3.202, 0.582, 16.579], [2.125, 8.456, 9.667], [6.881, 1.058, 11.869], [1.655, 8.47, 8.136], [7.398, 9.168, 8.599], [3.87, 1.206, 15.232], [6.868, 9.936, 11.658], [6.296, 3.337, 10.489], [3.836, 0.393, 6.368], [2.869, 3.189, 7.598], [4.804, 2.676, 12.531], [0.127, 3.354, 7.902], [2.826, 6.45, 16.471], [7.943, 5.652, 6.319], [7.91, 9.407, 5.499], [1.128, 9.26, 10.735], [6.96, 10.434, 7.679], [3.267, 8.202, 13.275], [5.672, 6.67, 7.963], [6.789, 10.482, 6.058], [5.194, 10.15, 5.818], [2.261, 1.022, 9.944], [2.651, 2.072, 14.486], [5.534, 3.272, 6.724], [1.626, 0.261, 11.221], [0.074, 8.82, 6.022], [6.182, 8.06, 8.658], [6.534, 6.389, 6.631], [7.602, 4.289, 5.447], [2.514, 9.981, 6.116], [3.943, 3.288, 6.369], [3.534, 9.283, 9.763], [9.007, 8.393, 6.225], [4.007, 9.585, 12.986], [3.984, 0.674, 7.973], [2.973, 6.073, 6.537], [8.116, 2.613, 7.35], [3.692, 1.853, 5.614], [9.064, 4.037, 12.426], [1.806, 4.356, 9.665], [9.042, 3.619, 8.198], [3.614, 4.779, 5.714], [7.008, 1.477, 5.414], [1.778, 7.479, 15.741], [8.846, 6.849, 5.672], [2.063, 5.323, 12.211], [2.804, 0.059, 12.344], [8.65, 8.45, 7.823], [5.913, 5.393, 8.931], [3.716, 0.407, 9.505], [10.093, 2.687, 14.416], [9.464, 4.131, 14.006], [5.698, 2.087, 11.352], [6.213, 4.969, 10.481], [4.446, 10.496, 14.294], [5.26, 5.499, 11.657], [7.038, 2.917, 6.184], [7.472, 9.62, 10.155], [1.665, 5.462, 7.288], [7.82, 9.135, 12.703], [0.512, 5.94, 24.58], [5.212, 3.803, 18.354], [1.45, 4.603, 20.703], [8.152, 7.681, 22.571], [5.432, 0.686, 22.766], [6.986, 5.767, 17.032], [8.197, 2.429, 24.526], [3.86, 9.445, 20.915], [0.507, 2.44, 24.585], [6.685, 7.453, 20.75], [3.538, 7.667, 19.817], [7.732, 9.617, 18.824], [5.762, 7.229, 16.852], [0.505, 9.442, 24.586], [6.905, 4.18, 24.153], [0.018, 7.656, 19.984], [10.488, 9.428, 21.011], [6.53, 0.768, 18.762], [9.147, 7.82, 14.833], [1.543, 1.28, 19.671], [8.152, 4.178, 22.568], [8.197, 9.426, 24.531], [5.432, 4.185, 22.763], [1.654, 7.691, 24.157], [0.182, 0.688, 22.769], [1.837, 10.329, 20.861], [2.902, 7.697, 22.57], [4.534, 2.241, 20.956], [9.844, 5.738, 20.877], [8.152, 0.677, 22.573], [5.432, 7.688, 22.765], [9.394, 0.13, 18.488], [5.166, 4.166, 20.249], [0.18, 7.69, 22.77], [4.316, 2.436, 23.052], [6.903, 7.681, 24.156], [6.908, 2.888, 20.593], [6.215, 7.944, 15.02], [1.652, 0.69, 24.16], [8.202, 5.925, 24.526], [9.568, 2.435, 23.054], [0.654, 3.871, 19.108], [5.756, 2.434, 24.58], [2.948, 9.442, 24.53], [4.535, 6.159, 20.934], [8.658, 3.36, 18.471], [8.503, 4.134, 20.344], [0.893, 1.336, 13.917], [10.215, 1.986, 18.838], [0.501, 1.086, 11.991], [8.18, 4.366, 14.982], [6.174, 1.052, 20.674], [2.903, 4.188, 22.567], [2.953, 5.94, 24.521], [2.95, 2.443, 24.529], [9.57, 5.934, 23.054], [0.652, 10.063, 14.663], [8.411, 7.84, 19.78], [3.137, 4.134, 19.868], [9.566, 9.437, 23.057], [6.901, 0.68, 24.157], [9.665, 2.566, 20.938], [5.759, 5.934, 24.577], [4.32, 5.937, 23.048], [1.78, 6.508, 20.255], [0.182, 4.185, 22.769], [6.936, 5.468, 20.361], [1.896, 8.912, 19.409], [1.657, 4.188, 24.155], [4.315, 9.438, 23.056], [5.755, 9.433, 24.584], [2.903, 0.694, 22.574], [4.899, 2.377, 15.673], [1.197, 9.754, 17.032], [10.359, 5.702, 10.836], [7.788, 9.639, 15.066], [7.331, 6.956, 13.347], [2.024, 5.106, 16.792], [3.978, 4.63, 13.408], [3.527, 7.269, 17.759], [4.238, 6.101, 15.685], [10.447, 5.398, 14.297], [6.858, 3.222, 16.791], [0.66, 1.774, 17.147], [10.443, 7.704, 18.054], [9.487, 6.167, 16.5], [0.943, 7.665, 13.496], [5.566, 7.806, 19.117], [2.77, 3.035, 17.681], [7.28, 8.651, 17.204], [6.804, 9.581, 20.76]]}, "structure_after_r2SCAN": {"cell_angstrom": [10.5, 10.5, 30.0], "elements": "O O Si O O Si O O O O Si Si O Si O O Si Si Si O Si O O O Si Si O O O O Si Si O O O O Si O O O O O Si O Si Si O Si O O O O Si O O O O O O O O Si O Si Si Si O O Si O O O O O Hf O O O O O O Hf Hf Hf Hf O Hf Hf O O O O O O O Hf O Hf O O O O O O Hf O Hf Hf O O Hf O Hf O O O O O Hf Hf Hf O O Hf O O O Hf O O O Hf Hf O O Hf O O O O Hf Hf O O O Ac O Pb Pb O Ac O O O Ac O O Ac Ac O Ac O O", "tags": "1001110011011110011100101001010001101000000101000011000101100111111101012112212121111221111122222121122112221122212211111111222211122122121122221111111111111111111", "positions_angstrom": [[2.167, 6.941, 10.186], [4.109, 6.675, 7.543], [1.584, 4.051, 8.066], [5.375, 9.445, 11.971], [7.743, 5.588, 10.771], [1.524, 5.532, 10.702], [2.352, 7.379, 5.79], [8.678, 5.124, 7.683], [4.938, 1.098, 10.289], [9.015, 3.555, 9.805], [1.629, 8.667, 6.51], [9.098, 4.718, 10.926], [3.369, 0.599, 16.526], [2.158, 8.448, 9.657], [6.971, 1.057, 11.816], [1.655, 8.47, 8.136], [7.398, 9.168, 8.599], [3.972, 1.238, 15.155], [6.919, 9.935, 11.641], [6.339, 3.33, 10.45], [3.836, 0.393, 6.368], [2.869, 3.189, 7.598], [4.89, 2.611, 12.513], [0.127, 3.354, 7.902], [2.919, 6.441, 16.446], [7.943, 5.652, 6.319], [7.91, 9.407, 5.499], [1.158, 9.25, 10.719], [6.96, 10.434, 7.679], [3.362, 8.207, 13.27], [5.672, 6.67, 7.963], [6.789, 10.482, 6.058], [5.194, 10.15, 5.818], [2.302, 1.021, 9.954], [2.719, 2.077, 14.434], [5.534, 3.272, 6.724], [1.65, 0.249, 11.212], [0.074, 8.82, 6.022], [6.182, 8.06, 8.658], [6.534, 6.389, 6.631], [7.602, 4.289, 5.447], [2.514, 9.981, 6.116], [3.943, 3.288, 6.369], [3.562, 9.276, 9.749], [9.007, 8.393, 6.225], [4.072, 9.593, 12.957], [3.984, 0.674, 7.973], [2.973, 6.073, 6.537], [8.116, 2.613, 7.35], [3.692, 1.853, 5.614], [9.139, 4.045, 12.382], [1.828, 4.347, 9.656], [9.042, 3.619, 8.198], [3.614, 4.779, 5.714], [7.008, 1.477, 5.414], [1.88, 7.469, 15.712], [8.846, 6.849, 5.672], [2.071, 5.322, 12.187], [2.815, 0.047, 12.353], [8.65, 8.45, 7.823], [5.913, 5.393, 8.931], [3.75, 0.4, 9.507], [10.173, 2.638, 14.34], [9.586, 4.099, 13.944], [5.771, 2.068, 11.312], [6.233, 4.959, 10.477], [4.559, 10.538, 14.222], [5.299, 5.479, 11.665], [7.038, 2.917, 6.184], [7.528, 9.598, 10.147], [1.665, 5.462, 7.288], [7.846, 9.127, 12.7], [0.682, 5.874, 24.545], [5.38, 3.751, 18.34], [1.57, 4.514, 20.632], [8.323, 7.615, 22.537], [5.602, 0.62, 22.732], [7.115, 5.742, 16.959], [8.367, 2.363, 24.491], [4.036, 9.399, 20.886], [0.677, 2.374, 24.55], [6.823, 7.386, 20.69], [3.663, 7.598, 19.784], [7.903, 9.555, 18.783], [5.887, 7.19, 16.81], [0.675, 9.376, 24.552], [7.075, 4.114, 24.118], [0.164, 7.596, 19.953], [10.615, 9.373, 20.999], [6.659, 0.678, 18.694], [9.236, 7.745, 14.768], [1.665, 1.205, 19.627], [8.323, 4.112, 22.533], [8.367, 9.36, 24.497], [5.602, 4.12, 22.728], [1.825, 7.625, 24.123], [0.352, 0.622, 22.734], [1.969, 10.285, 20.829], [3.072, 7.631, 22.536], [4.641, 2.175, 20.93], [9.989, 5.66, 20.841], [8.322, 0.611, 22.538], [5.602, 7.623, 22.73], [9.552, 0.078, 18.469], [5.299, 4.096, 20.212], [0.35, 7.624, 22.736], [4.487, 2.37, 23.018], [7.073, 7.615, 24.121], [7.052, 2.763, 20.592], [6.304, 7.952, 15.006], [1.823, 0.624, 24.126], [8.372, 5.859, 24.492], [9.738, 2.369, 23.02], [0.815, 3.817, 19.026], [5.926, 2.368, 24.545], [3.118, 9.376, 24.496], [4.683, 6.1, 20.914], [8.786, 3.309, 18.439], [8.615, 4.037, 20.302], [0.972, 1.282, 13.889], [10.357, 1.941, 18.748], [0.513, 1.059, 11.974], [8.314, 4.361, 14.923], [6.244, 0.947, 20.576], [3.073, 4.122, 22.532], [3.123, 5.875, 24.487], [3.12, 2.378, 24.494], [9.74, 5.868, 23.019], [0.718, 10.031, 14.659], [8.546, 7.771, 19.755], [3.285, 4.094, 19.846], [9.736, 9.371, 23.023], [7.072, 0.615, 24.123], [9.873, 2.544, 20.915], [5.929, 5.868, 24.542], [4.49, 5.871, 23.014], [1.921, 6.429, 20.224], [0.352, 4.119, 22.734], [7.08, 5.388, 20.347], [2.027, 8.848, 19.432], [1.828, 4.122, 24.121], [4.486, 9.372, 23.021], [5.925, 9.368, 24.549], [3.073, 0.629, 22.539], [4.953, 2.467, 15.58], [1.386, 9.693, 17.002], [10.38, 5.726, 10.776], [7.974, 9.582, 15.022], [7.369, 6.924, 13.33], [2.083, 5.115, 16.778], [3.982, 4.529, 13.407], [3.603, 7.269, 17.74], [4.332, 6.057, 15.69], [10.605, 5.325, 14.25], [6.987, 3.225, 16.661], [0.792, 1.743, 17.079], [10.58, 7.674, 18.046], [9.709, 6.068, 16.442], [1.022, 7.643, 13.415], [5.689, 7.726, 19.09], [2.929, 3.02, 17.603], [7.399, 8.608, 17.193], [6.953, 9.522, 20.729]]}, "run_times": ["melt and quench of 2 cells with the learned potential PET-MAD, 64 runs (163 atoms): 2,033 to 6,212 s each on 4 vCPUs (AMD EPYC, Intel Xeon).", "r²SCAN relaxation, 128 runs (163 atoms): 341 to 1,994 s each on 16 vCPUs (AMD EPYC, Intel Xeon).", "HSE06 single point, 4 runs (163 atoms): 802 to 1,280 s each on 16 vCPUs (AMD EPYC, Intel Xeon)."]}